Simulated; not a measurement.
{"material": "NiGa on AlGaN₂(0001)", "family": "contacts to nitride semiconductors", "design": {"semiconductor": "AlGaN2", "face": "(0001)", "contact": "NiGa"}, "name": "NiGa on AlGaN₂(0001)", "semiconductor": "AlGaN2", "semiconductor_face": "(0001)", "contact": "NiGa", "contact_structure": "CsCl type", "contact_space_group": "Pm-3m", "spin": "none, so any magnetic order is left out", "terminating_element": null, "segregated_element": null, "method": "Periodic cells of alternating semiconductor and contact, each with two interfaces and its own orientation of the contact, which takes the strain. The learned potential PET-MAD chose each cell's endings and arrangement. Our DFT code then relaxed all but the semiconductor's middle in r²SCAN (PAW, 480 eV). A barrier joins r²SCAN's Fermi level to the bulk's HSE06 band edges through the electrostatic potential in that middle, with spin–orbit coupling in the valence edge. It is the named face's, and the interface energy is the mean of that face's and the opposite one's. The interface energy is against the bulk semiconductor and the strained contact, whose strain energy is the learned potential's, at the chemical potentials given, which are in the middle of any range that is left free, and against the pure element for any added atoms. That with no reservoir has each cell at the potentials that favour it least, of those that the two crystals allow with the difference between the two mixed elements held as given. A relaxation has settled once its forces are under 0.12 eV/Å and the next step promises under 0.03 eV, or once they are under 0.35 eV/Å and two steps have gained under 0.03 eV.", "check_against_measurements": {"summary": "This method failed its comparison with measurements on such contacts. Against published electron barriers of 13 contacts on GaN and AlN, it was 1.16 eV off (root mean square), though studies of n-type and p-type layers differ by more than that among themselves. Within one study, the difference between two contacts was 1.00 eV off, which is worse than the 0.42 eV of predicting none. AlGaN₂, BN, most compounds and interface energies are unchecked. That comparison came before the search was made to favour stoichiometric faces, and a rerun of most of its cases was still worse than predicting none. The calculated gaps of GaN and AlN are 3.15 and 5.61 eV, against a measured 3.43 (Liu et al., MRS Proceedings) and 6.02 (Physical Review B 82, 075208, 2010). So these values are this method's, and aren't known to be a real contact's.", "properties": {}}, "notes": ["across this face the ordered alloy is a stack of pure planes, and each face is tried with only three of its four endings, so which parent compound's layer the contact meets, and a surplus of up to a plane, needn't be a preference", "on this polar face the barrier is rough, as the potential's slope in the semiconductor's middle is followed in a straight line to the face", "every interface is clean and at 0 K; the search lets the outer 3 to 4 Å of each crystal mix, which for a reactive metal can take up most or all of the contact, as that may be only 11 Å thick", "the search is short and can miss the lowest arrangement, and the barriers have no image lowering or band bending", "the k-mesh is shifted to leave out the zone's centre, so states at a band's very edge aren't sampled; a negative barrier means that the Fermi level lies in the band, and its size is rough", "VASP supplied the band edges' small steps from the k-mesh to the true extrema, and the spin–orbit shift", "the two mixed elements' chemical potentials differ as the energies of formation of AlN and GaN do, or as nearly as the contact allows", "in choosing the cells, any more or less N than a stoichiometric face has was priced at whichever end of the semiconductor's range of chemical potentials favours it least", "AlGaN₂ is an ordered crystal, which stands for the alloy with equal parts", "the search could add or remove outer atoms, so the element that meets the contact needn't be the one that usually ends this face"], "electron_barrier_eV": 2.16, "hole_barrier_eV": 2.03, "hse06_band_gap_eV": 4.18, "interface_energy_J_per_m2": 1.31, "interface_energy_with_no_reservoir_J_per_m2": 1.52, "values_are": "means over the cells", "cells_without_a_result": 0, "barrier_standard_error_eV": 0.19, "barrier_standard_error_is": "from the 0.27 eV by which such a contact's cells usually scatter", "chemical_potentials_against_the_elements_eV": {"Al": -2.32, "Ga": -0.36, "N": -0.93, "Ni": -0.36}, "cells": [{"contact_face": "(100)", "contact_strains_percent": [-4.4, -5.3], "area_angstrom2": 60.0, "formula": "Al28Ga74N63Ni33", "electron_barrier_eV": 2.07, "hole_barrier_eV": 2.11, "interface_energy_J_per_m2": 1.16, "rough_electron_barrier_at_the_opposite_face_eV": 1.3, "k_mesh": [6, 2, 1], "largest_force_eV_per_angstrom": 0.119, "relaxation_settled": true, "thickest_mixed_layer_angstrom": 0.0, "contact_atoms": 72, "contact_atoms_over_3.6_angstrom_from_the_semiconductors": 56, "structure_from_the_learned_potential": {"lattice_angstrom": [[0.0, 5.448, 0.0], [-11.009, -2.724, 0.0], [-0.391, 1.531, 38.2]], "species": ["Ga", "Ga", "Ga", "Ga", "Ga", "Ga", "Ga", "Ga", "Ni", "Ni", "Ni", "Ni", "Ni", "Ni", "Ni", "Ni", "Ga", "Ga", "Ga", "Ga", "Ga", "Ga", "Ga", "N", "N", "N", "N", "N", "N", "N", "Ga", "Ga", "Ga", "Ga", "Ga", "Ga", "Ga", "N", "N", "N", "N", "N", "N", "N", "Al", "Al", "Al", "Al", "Al", "Al", "Al", "N", "N", "N", "N", "N", "N", "N", "Ga", "Ga", "Ga", "Ga", "Ga", "Ga", "Ga", "N", "N", "N", "N", "N", "N", "N", "Al", "Al", "Al", "Al", "Al", "Al", "Al", "N", "N", "N", "N", "N", "N", "N", "Ga", "Ga", "Ga", "Ga", "Ga", "Ga", "Ga", "N", "N", "N", "N", "N", "N", "N", "Al", "Al", "Al", "Al", "Al", "Al", "Al", "N", "N", "N", "N", "N", "N", "N", "Ga", "Ga", "Ga", "Ga", "Ga", "Ga", "Ga", "N", "N", "N", "N", "N", "N", "N", "Al", "Al", "Al", "Al", "Al", "Al", "Al", "N", "N", "N", "N", "N", "N", "N", "Ga", "Ga", "Ga", "Ga", "Ga", "Ga", "Ga", "Ni", "Ga", "Ga", "Ga", "Ga", "Ga", "Ga", "Ga", "Ga", "Ni", "Ni", "Ni", "Ni", "Ni", "Ni", "Ni", "Ni", "Ga", "Ga", "Ga", "Ga", "Ga", "Ga", "Ga", "Ga", "Ni", "Ni", "Ni", "Ni", "Ni", "Ni", "Ni", "Ni", "Ga", "Ga", "Ga", "Ga", "Ga", "Ga", "Ga", "Ga", "Ni", "Ni", "Ni", "Ni", "Ni", "Ni", "Ni", "Ni"], "cartesian_positions_angstrom": [[-9.616, 0.015, -15.653], [-1.393, 2.74, -15.649], [-6.843, 0.015, -15.63], [-4.162, 2.742, -15.626], [-4.138, 0.01, -15.591], [-6.867, 2.738, -15.593], [-9.614, 2.734, -15.539], [-1.396, 0.008, -15.535], [-2.775, 1.434, -14.078], [-8.234, -1.289, -14.08], [0.002, 1.439, -14.069], [-8.228, 1.321, -14.066], [-2.782, 4.043, -14.061], [0.0, 4.029, -14.061], [-5.497, 1.378, -13.988], [-5.515, -1.347, -13.984], [-1.44, 2.73, -12.522], [-9.569, 0.008, -12.523], [-3.656, 0.031, -12.459], [-4.316, 2.751, -12.471], [-7.353, 2.756, -12.462], [-6.695, 0.03, -12.471], [0.002, 0.016, -12.33], [-3.212, 0.003, -10.543], [-7.798, 2.727, -10.543], [-9.452, -0.003, -10.555], [-1.558, 2.721, -10.554], [-6.344, -0.001, -10.532], [-4.667, 2.722, -10.53], [-0.0, 0.007, -10.459], [-1.621, 4.534, -9.877], [-9.388, 1.81, -9.877], [-4.765, -0.92, -9.848], [-6.245, 1.804, -9.848], [-3.12, 1.807, -9.842], [-7.89, -0.917, -9.843], [-0.0, 1.843, -9.827], [-9.424, 1.815, -7.928], [-1.584, 4.539, -7.928], [-4.73, -0.911, -7.907], [-3.136, 1.813, -7.904], [-6.278, 1.813, -7.907], [-7.872, -0.911, -7.905], [0.001, 1.823, -7.898], [-0.0, 5.444, -7.329], [-3.151, -0.003, -7.312], [-7.858, 2.721, -7.312], [-6.296, -0.002, -7.306], [-4.712, 2.722, -7.306], [-1.573, 2.728, -7.304], [-9.435, 0.004, -7.304], [-9.437, 0.002, -5.43], [-6.294, -0.0, -5.43], [-7.864, 2.724, -5.435], [-3.147, -0.001, -5.435], [-4.718, 2.724, -5.43], [-0.001, -0.002, -5.446], [-1.574, 2.727, -5.43], [-11.01, -0.91, -4.755], [-7.865, -0.908, -4.752], [-9.438, 1.818, -4.753], [-4.719, -0.908, -4.752], [-6.291, 1.816, -4.752], [-1.572, 4.543, -4.753], [-3.146, 1.816, -4.752], [-11.009, -0.908, -2.798], [-7.864, -0.908, -2.798], [-9.436, 1.816, -2.798], [-4.718, -0.908, -2.798], [-6.291, 1.816, -2.798], [-1.573, 4.54, -2.798], [-3.145, 1.816, -2.798], [-9.436, 0.0, -2.226], [-6.291, 0.0, -2.226], [-7.864, 2.724, -2.226], [-3.145, 0.0, -2.226], [-4.718, 2.724, -2.226], [0.0, 0.0, -2.226], [-1.573, 2.724, -2.226], [-9.436, 0.0, -0.334], [-6.291, 0.0, -0.334], [-7.864, 2.724, -0.334], [-3.145, 0.0, -0.334], [-4.718, 2.724, -0.334], [0.0, 0.0, -0.334], [-1.573, 2.724, -0.334], [-11.009, -0.908, 0.334], [-7.864, -0.908, 0.334], [-9.436, 1.816, 0.334], [-4.718, -0.908, 0.334], [-6.291, 1.816, 0.334], [-1.573, 4.54, 0.334], [-3.145, 1.816, 0.334], [-11.009, -0.908, 2.3], [-7.864, -0.908, 2.3], [-9.436, 1.816, 2.3], [-4.718, -0.908, 2.3], [-6.291, 1.816, 2.3], [-1.573, 4.54, 2.3], [-3.145, 1.816, 2.3], [-9.436, 0.0, 2.872], [-6.291, 0.0, 2.872], [-7.864, 2.724, 2.872], [-3.145, 0.0, 2.872], [-4.718, 2.724, 2.872], [0.0, 0.0, 2.872], [-1.573, 2.724, 2.872], [-9.436, 0.001, 4.768], [-6.291, 0.0, 4.77], [-7.865, 2.724, 4.768], [-3.147, 0.004, 4.776], [-4.719, 2.725, 4.775], [-0.002, 0.0, 4.77], [-1.575, 2.725, 4.775], [-11.006, -0.907, 5.422], [-7.865, -0.909, 5.424], [-9.436, 1.816, 5.424], [-4.72, -0.906, 5.424], [-6.296, 1.817, 5.423], [-1.572, 4.542, 5.424], [-3.146, 1.82, 5.43], [-9.439, 1.812, 7.392], [-11.002, -0.907, 7.392], [-6.298, 1.817, 7.394], [-7.86, -0.912, 7.392], [-4.718, -0.905, 7.404], [-1.573, 4.543, 7.403], [-3.145, 1.822, 7.423], [-3.146, -0.002, 7.95], [-4.739, 2.726, 7.952], [-1.552, 2.726, 7.951], [-11.002, -2.719, 7.952], [-6.298, 0.005, 7.954], [-7.873, 2.722, 7.96], [-9.428, -0.002, 7.959], [-11.005, -2.721, 9.85], [-6.299, 0.004, 9.852], [-7.887, 2.714, 9.86], [-9.416, -0.01, 9.858], [-4.763, 2.72, 9.869], [-1.53, 2.719, 9.866], [-3.148, -0.006, 9.869], [-3.146, 1.885, 10.432], [-4.78, -0.924, 10.517], [-1.514, 4.522, 10.515], [-9.448, 1.795, 10.549], [-7.856, -0.929, 10.552], [-6.342, 1.792, 10.588], [-10.961, -0.934, 10.587], [-3.147, 0.135, 11.983], [-9.966, 1.559, 13.069], [-7.327, -1.164, 13.073], [-7.21, 1.538, 13.082], [-10.081, -1.186, 13.078], [-4.604, 4.2, 13.211], [-1.687, 4.202, 13.206], [-1.732, 1.554, 13.221], [-4.557, 1.556, 13.228], [-8.665, 0.194, 14.687], [-8.633, 2.918, 14.688], [-3.144, 0.148, 14.731], [-0.348, 2.914, 14.75], [-5.943, 2.915, 14.761], [-5.962, 0.167, 14.783], [-0.328, 0.168, 14.773], [-3.146, 2.909, 14.827], [-1.758, 1.522, 16.289], [-4.52, 1.521, 16.296], [-7.301, 1.547, 16.303], [-10.004, -1.177, 16.298], [-1.757, 4.279, 16.306], [-4.523, 4.279, 16.313], [-9.998, 1.544, 16.304], [-7.308, -1.18, 16.313], [-5.898, 2.903, 17.856], [-8.66, 2.907, 17.897], [-0.384, 0.182, 17.866], [-3.128, 0.181, 17.916], [-5.904, 0.184, 17.858], [-8.669, 0.186, 17.897], [-0.391, 2.905, 17.864], [-3.129, 2.9, 17.848], [-4.518, 1.55, 19.435], [-7.274, 1.545, 19.447], [-10.04, 1.544, 19.48], [-1.757, 4.26, 19.471], [-4.512, 4.26, 19.437], [-7.268, -1.179, 19.442], [-10.035, -1.179, 19.47], [-1.76, 1.549, 19.462], [-5.89, 2.907, 21.013], [-8.633, 2.92, 21.034], [-0.396, 0.208, 21.07], [-3.157, 0.194, 21.025], [-5.892, 0.182, 21.007], [-8.636, 0.17, 21.036], [-0.398, 2.88, 21.074], [-3.157, 2.894, 21.045]]}, "structure_relaxed_in_r2scan": {"lattice_angstrom": [[0.0, 5.448, 0.0], [-11.009, -2.724, 0.0], [-0.404, 1.54, 38.199]], "species": ["Ga", "Ga", "Ga", "Ga", "Ga", "Ga", "Ga", "Ga", "Ni", "Ni", "Ni", "Ni", "Ni", "Ni", "Ni", "Ni", "Ga", "Ga", "Ga", "Ga", "Ga", "Ga", "Ga", "N", "N", "N", "N", "N", "N", "N", "Ga", "Ga", "Ga", "Ga", "Ga", "Ga", "Ga", "N", "N", "N", "N", "N", "N", "N", "Al", "Al", "Al", "Al", "Al", "Al", "Al", "N", "N", "N", "N", "N", "N", "N", "Ga", "Ga", "Ga", "Ga", "Ga", "Ga", "Ga", "N", "N", "N", "N", "N", "N", "N", "Al", "Al", "Al", "Al", "Al", "Al", "Al", "N", "N", "N", "N", "N", "N", "N", "Ga", "Ga", "Ga", "Ga", "Ga", "Ga", "Ga", "N", "N", "N", "N", "N", "N", "N", "Al", "Al", "Al", "Al", "Al", "Al", "Al", "N", "N", "N", "N", "N", "N", "N", "Ga", "Ga", "Ga", "Ga", "Ga", "Ga", "Ga", "N", "N", "N", "N", "N", "N", "N", "Al", "Al", "Al", "Al", "Al", "Al", "Al", "N", "N", "N", "N", "N", "N", "N", "Ga", "Ga", "Ga", "Ga", "Ga", "Ga", "Ga", "Ni", "Ga", "Ga", "Ga", "Ga", "Ga", "Ga", "Ga", "Ga", "Ni", "Ni", "Ni", "Ni", "Ni", "Ni", "Ni", "Ni", "Ga", "Ga", "Ga", "Ga", "Ga", "Ga", "Ga", "Ga", "Ni", "Ni", "Ni", "Ni", "Ni", "Ni", "Ni", "Ni", "Ga", "Ga", "Ga", "Ga", "Ga", "Ga", "Ga", "Ga", "Ni", "Ni", "Ni", "Ni", "Ni", "Ni", "Ni", "Ni"], "cartesian_positions_angstrom": [[-9.587, 0.027, -15.66], [-1.403, 2.754, -15.654], [-6.844, 0.011, -15.619], [-4.168, 2.757, -15.617], [-4.145, 0.004, -15.581], [-6.867, 2.752, -15.582], [-9.588, 2.733, -15.536], [-1.404, 0.004, -15.529], [-2.767, 1.441, -14.066], [-8.235, -1.276, -14.047], [0.013, 1.45, -14.093], [-8.242, 1.322, -14.034], [-2.766, 4.035, -14.037], [0.006, 4.016, -14.062], [-5.507, 1.384, -13.982], [-5.505, -1.339, -13.942], [-1.422, 2.715, -12.521], [-9.575, 0.006, -12.513], [-3.693, 0.03, -12.476], [-4.318, 2.738, -12.463], [-7.345, 2.758, -12.457], [-6.699, 0.036, -12.461], [-0.012, 0.022, -12.346], [-3.214, 0.002, -10.529], [-7.796, 2.728, -10.514], [-9.455, -0.006, -10.53], [-1.554, 2.716, -10.536], [-6.346, 0.002, -10.499], [-4.662, 2.722, -10.5], [-0.001, 0.006, -10.444], [-1.622, 4.531, -9.892], [-9.391, 1.809, -9.888], [-4.764, -0.919, -9.852], [-6.244, 1.806, -9.845], [-3.117, 1.803, -9.849], [-7.891, -0.916, -9.844], [-0.001, 1.839, -9.828], [-9.426, 1.816, -7.911], [-1.585, 4.54, -7.915], [-4.73, -0.91, -7.887], [-3.135, 1.814, -7.886], [-6.278, 1.815, -7.883], [-7.874, -0.909, -7.882], [-0.0, 1.824, -7.878], [-0.001, 5.445, -7.337], [-3.15, -0.002, -7.32], [-7.859, 2.723, -7.318], [-6.296, -0.001, -7.311], [-4.712, 2.723, -7.312], [-1.574, 2.729, -7.312], [-9.436, 0.006, -7.31], [-9.437, 0.003, -5.419], [-6.292, -0.0, -5.419], [-7.863, 2.723, -5.424], [-3.146, -0.001, -5.425], [-4.716, 2.724, -5.42], [-0.001, -0.002, -5.436], [-1.573, 2.727, -5.42], [-11.009, -0.91, -4.762], [-7.865, -0.909, -4.757], [-9.438, 1.818, -4.758], [-4.718, -0.908, -4.757], [-6.291, 1.816, -4.758], [-1.572, 4.542, -4.758], [-3.144, 1.815, -4.758], [-11.009, -0.908, -2.798], [-7.864, -0.908, -2.798], [-9.436, 1.816, -2.798], [-4.718, -0.908, -2.798], [-6.291, 1.816, -2.798], [-1.573, 4.54, -2.798], [-3.145, 1.816, -2.798], [-9.436, 0.0, -2.226], [-6.291, 0.0, -2.226], [-7.864, 2.724, -2.226], [-3.145, 0.0, -2.226], [-4.718, 2.724, -2.226], [0.0, 0.0, -2.226], [-1.573, 2.724, -2.226], [-9.436, 0.0, -0.334], [-6.291, 0.0, -0.334], [-7.864, 2.724, -0.334], [-3.145, 0.0, -0.334], [-4.718, 2.724, -0.334], [0.0, 0.0, -0.334], [-1.573, 2.724, -0.334], [-11.009, -0.908, 0.334], [-7.864, -0.908, 0.334], [-9.436, 1.816, 0.334], [-4.718, -0.908, 0.334], [-6.291, 1.816, 0.334], [-1.573, 4.54, 0.334], [-3.145, 1.816, 0.334], [-11.009, -0.908, 2.3], [-7.864, -0.908, 2.3], [-9.436, 1.816, 2.3], [-4.718, -0.908, 2.3], [-6.291, 1.816, 2.3], [-1.573, 4.54, 2.3], [-3.145, 1.816, 2.3], [-9.436, 0.0, 2.872], [-6.291, 0.0, 2.872], [-7.864, 2.724, 2.872], [-3.145, 0.0, 2.872], [-4.718, 2.724, 2.872], [0.0, 0.0, 2.872], [-1.573, 2.724, 2.872], [-9.434, -0.004, 4.758], [-6.29, -0.004, 4.761], [-7.865, 2.72, 4.758], [-3.145, 0.0, 4.765], [-4.717, 2.72, 4.764], [-0.001, -0.004, 4.761], [-1.573, 2.72, 4.764], [-11.004, -0.911, 5.431], [-7.863, -0.914, 5.432], [-9.436, 1.81, 5.432], [-4.718, -0.911, 5.432], [-6.294, 1.813, 5.431], [-1.572, 4.537, 5.432], [-3.145, 1.815, 5.44], [-9.439, 1.803, 7.383], [-11.001, -0.916, 7.385], [-6.297, 1.808, 7.384], [-7.858, -0.921, 7.383], [-4.715, -0.916, 7.39], [-1.574, 4.532, 7.391], [-3.144, 1.814, 7.41], [-3.144, -0.011, 7.97], [-4.738, 2.716, 7.973], [-1.55, 2.716, 7.975], [-11.005, -2.731, 7.968], [-6.293, -0.006, 7.968], [-7.874, 2.711, 7.979], [-9.424, -0.012, 7.979], [-11.01, -2.741, 9.845], [-6.286, -0.015, 9.844], [-7.895, 2.692, 9.86], [-9.399, -0.031, 9.859], [-4.765, 2.704, 9.873], [-1.521, 2.704, 9.876], [-3.144, -0.022, 9.862], [-3.144, 1.871, 10.468], [-4.768, -0.938, 10.549], [-1.522, 4.51, 10.551], [-9.46, 1.772, 10.587], [-7.835, -0.952, 10.586], [-6.354, 1.767, 10.62], [-10.938, -0.959, 10.62], [-3.148, 0.144, 11.998], [-9.952, 1.6, 13.075], [-7.354, -1.128, 13.074], [-7.194, 1.579, 13.091], [-10.113, -1.147, 13.086], [-4.637, 4.232, 13.207], [-1.663, 4.232, 13.206], [-1.749, 1.579, 13.248], [-4.556, 1.58, 13.238], [-8.686, 0.214, 14.666], [-8.611, 2.939, 14.67], [-3.157, 0.148, 14.704], [-0.38, 2.94, 14.782], [-5.912, 2.939, 14.796], [-5.971, 0.184, 14.785], [-0.327, 0.186, 14.782], [-3.156, 2.941, 14.848], [-1.779, 1.526, 16.29], [-4.511, 1.525, 16.303], [-7.315, 1.56, 16.294], [-9.999, -1.162, 16.284], [-1.772, 4.314, 16.313], [-4.519, 4.314, 16.33], [-9.986, 1.567, 16.291], [-7.327, -1.157, 16.305], [-5.907, 2.918, 17.811], [-8.668, 2.922, 17.908], [-0.381, 0.195, 17.854], [-3.122, 0.192, 17.971], [-5.919, 0.2, 17.858], [-8.689, 0.202, 17.915], [-0.393, 2.923, 17.814], [-3.123, 2.92, 17.849], [-4.532, 1.579, 19.424], [-7.273, 1.565, 19.434], [-10.056, 1.558, 19.484], [-1.748, 4.263, 19.481], [-4.532, 4.26, 19.43], [-7.27, -1.171, 19.426], [-10.058, -1.164, 19.472], [-1.752, 1.578, 19.469], [-5.901, 2.92, 21.028], [-8.621, 2.936, 21.004], [-0.406, 0.22, 21.077], [-3.18, 0.207, 20.981], [-5.9, 0.195, 20.965], [-8.632, 0.183, 21.001], [-0.401, 2.894, 21.126], [-3.181, 2.906, 21.055]]}}, {"contact_face": "(110)", "contact_strains_percent": [3.0, -5.3], "area_angstrom2": 68.5, "formula": "Al32Ga82N72Ni39", "electron_barrier_eV": 2.25, "hole_barrier_eV": 1.94, "interface_energy_J_per_m2": 1.46, "rough_electron_barrier_at_the_opposite_face_eV": 1.48, "k_mesh": [6, 2, 1], "largest_force_eV_per_angstrom": 0.116, "relaxation_settled": true, "thickest_mixed_layer_angstrom": 0.0, "contact_atoms": 81, "contact_atoms_over_3.6_angstrom_from_the_semiconductors": 60, "structure_from_the_learned_potential": {"lattice_angstrom": [[0.0, 5.448, 0.0], [-12.582, 0.0, 0.0], [-0.73, 0.28, 37.937]], "species": ["Ga", "Ga", "Ga", "Ga", "Ga", "Ga", "Ni", "Ni", "Ni", "Ni", "Ni", "Ni", "Ni", "Ni", "Ni", "Ga", "Ga", "Ga", "Ga", "Ga", "Ga", "N", "N", "N", "N", "N", "N", "N", "N", "Ga", "Ga", "Ga", "Ga", "Ga", "Ga", "Ga", "Ga", "N", "N", "N", "N", "N", "N", "N", "N", "Al", "Al", "Al", "Al", "Al", "Al", "Al", "Al", "N", "N", "N", "N", "N", "N", "N", "N", "Ga", "Ga", "Ga", "Ga", "Ga", "Ga", "Ga", "Ga", "N", "N", "N", "N", "N", "N", "N", "N", "Al", "Al", "Al", "Al", "Al", "Al", "Al", "Al", "N", "N", "N", "N", "N", "N", "N", "N", "Ga", "Ga", "Ga", "Ga", "Ga", "Ga", "Ga", "Ga", "N", "N", "N", "N", "N", "N", "N", "N", "Al", "Al", "Al", "Al", "Al", "Al", "Al", "Al", "N", "N", "N", "N", "N", "N", "N", "N", "Ga", "Ga", "Ga", "Ga", "Ga", "Ga", "Ga", "Ga", "N", "N", "N", "N", "N", "N", "N", "N", "Al", "Al", "Al", "Al", "Al", "Al", "Al", "Al", "N", "N", "N", "N", "N", "N", "N", "N", "Ga", "Ga", "Ga", "Ga", "Ga", "Ga", "Ga", "Ga", "Ga", "Ga", "Ga", "Ni", "Ga", "Ga", "Ga", "Ni", "Ni", "Ni", "Ni", "Ni", "Ni", "Ni", "Ni", "Ni", "Ni", "Ni", "Ga", "Ga", "Ga", "Ga", "Ga", "Ga", "Ni", "Ga", "Ni", "Ga", "Ni", "Ga", "Ni", "Ga", "Ni", "Ga", "Ni", "Ga", "Ni", "Ga", "Ni", "Ga", "Ni", "Ga", "Ni", "Ga", "Ni", "Ga", "Ni", "Ga", "Ni", "Ga", "Ni", "Ga", "Ni", "Ga", "Ni", "Ga", "Ni", "Ga", "Ni", "Ga"], "cartesian_positions_angstrom": [[-10.768, 2.939, -14.684], [-6.54, 0.313, -14.569], [-2.351, 0.21, -14.52], [-10.748, 0.262, -14.543], [-2.41, 2.959, -14.498], [-6.55, 2.99, -14.422], [-0.359, 1.57, -14.349], [-0.343, 4.287, -14.331], [-8.568, 4.338, -14.305], [-4.453, 4.311, -14.305], [-8.636, 1.61, -14.314], [-4.406, 1.57, -14.281], [-10.743, 4.184, -12.743], [-10.796, 1.837, -12.543], [-6.416, 4.827, -12.454], [-0.615, 2.899, -12.4], [-4.793, 2.914, -12.407], [-4.021, 0.173, -12.385], [-0.001, 0.2, -12.394], [-8.388, 2.951, -12.348], [-8.899, 0.223, -12.323], [-1.489, 2.762, -10.633], [-3.224, 0.026, -10.611], [-10.987, 2.684, -10.607], [-6.308, 5.399, -10.553], [-4.708, 2.732, -10.507], [-7.896, 2.727, -10.483], [-0.044, 0.034, -10.465], [-9.379, 0.012, -10.425], [-3.089, 1.84, -9.937], [-11.001, 4.52, -9.909], [-6.311, 1.77, -9.912], [-1.629, 4.56, -9.915], [-4.759, 4.548, -9.804], [-12.544, 1.843, -9.803], [-9.456, 1.824, -9.78], [-7.83, 4.526, -9.768], [-3.127, 1.822, -7.969], [-1.595, 4.543, -7.953], [-6.29, 1.805, -7.937], [-11.013, 4.532, -7.934], [-4.715, 4.541, -7.884], [0.001, 1.828, -7.882], [-9.44, 1.818, -7.854], [-7.856, 4.53, -7.845], [-0.006, 5.441, -7.339], [-4.714, 2.712, -7.338], [-3.141, 0.012, -7.326], [-1.579, 2.736, -7.324], [-9.446, 5.439, -7.303], [-7.852, 2.712, -7.291], [-6.288, 0.004, -7.291], [-11.009, 2.734, -7.288], [-9.444, -0.005, -5.424], [-11.013, 2.728, -5.416], [-6.288, 5.451, -5.418], [-7.858, 2.717, -5.417], [-3.143, 5.456, -5.444], [-4.714, 2.72, -5.451], [-0.006, -0.002, -5.451], [-1.579, 2.73, -5.443], [-11.017, 4.544, -4.749], [-12.588, 1.815, -4.759], [-7.865, 4.539, -4.752], [-9.437, 1.814, -4.751], [-4.713, 4.538, -4.76], [-6.284, 1.818, -4.748], [-1.574, 4.544, -4.757], [-3.146, 1.819, -4.756], [-11.009, 4.54, -2.798], [-12.582, 1.816, -2.798], [-7.864, 4.54, -2.798], [-9.436, 1.816, -2.798], [-4.718, 4.54, -2.798], [-6.291, 1.816, -2.798], [-1.573, 4.54, -2.798], [-3.145, 1.816, -2.798], [-9.436, 0.0, -2.226], [-11.009, 2.724, -2.226], [-6.291, 5.448, -2.226], [-7.864, 2.724, -2.226], [-3.145, 5.448, -2.226], [-4.718, 2.724, -2.226], [0.0, 0.0, -2.226], [-1.573, 2.724, -2.226], [-9.436, 0.0, -0.334], [-11.009, 2.724, -0.334], [-6.291, 5.448, -0.334], [-7.864, 2.724, -0.334], [-3.145, 5.448, -0.334], [-4.718, 2.724, -0.334], [0.0, 0.0, -0.334], [-1.573, 2.724, -0.334], [-11.009, 4.54, 0.334], [-12.582, 1.816, 0.334], [-7.864, 4.54, 0.334], [-9.436, 1.816, 0.334], [-4.718, 4.54, 0.334], [-6.291, 1.816, 0.334], [-1.573, 4.54, 0.334], [-3.145, 1.816, 0.334], [-11.009, 4.54, 2.3], [-12.582, 1.816, 2.3], [-7.864, 4.54, 2.3], [-9.436, 1.816, 2.3], [-4.718, 4.54, 2.3], [-6.291, 1.816, 2.3], [-1.573, 4.54, 2.3], [-3.145, 1.816, 2.3], [-9.436, 0.0, 2.872], [-11.009, 2.724, 2.872], [-6.291, 5.448, 2.872], [-7.864, 2.724, 2.872], [-3.145, 5.448, 2.872], [-4.718, 2.724, 2.872], [0.0, 0.0, 2.872], [-1.573, 2.724, 2.872], [-9.437, 0.001, 4.769], [-11.009, 2.724, 4.773], [-6.292, 5.448, 4.77], [-7.865, 2.724, 4.773], [-3.147, 5.448, 4.772], [-4.721, 2.724, 4.768], [-0.001, 0.0, 4.769], [-1.574, 2.724, 4.767], [-11.009, 4.543, 5.424], [-12.584, 1.816, 5.424], [-7.864, 4.542, 5.426], [-9.436, 1.814, 5.428], [-4.721, 4.538, 5.425], [-6.291, 1.816, 5.427], [-1.573, 4.538, 5.423], [-3.147, 1.82, 5.421], [-11.008, 4.543, 7.396], [-7.864, 4.542, 7.399], [-3.147, 1.823, 7.391], [-0.001, 1.814, 7.397], [-6.291, 1.813, 7.401], [-4.721, 4.536, 7.4], [-1.571, 4.536, 7.397], [-9.436, 1.811, 7.408], [-11.013, 2.73, 7.943], [-7.86, 2.73, 7.949], [-3.146, 0.008, 7.929], [-9.436, 5.438, 7.969], [-12.582, -0.002, 7.956], [-6.291, -0.002, 7.962], [-1.573, 2.718, 7.96], [-4.72, 2.718, 7.964], [-3.148, 0.03, 9.824], [-7.87, 2.739, 9.854], [-11.008, 2.74, 9.846], [-12.597, -0.004, 9.864], [-6.28, -0.003, 9.873], [-9.436, 5.43, 9.892], [-4.73, 2.713, 9.878], [-1.567, 2.713, 9.873], [-9.442, 1.817, 10.449], [-1.612, 4.543, 10.486], [-4.682, 4.543, 10.491], [-6.323, 1.816, 10.553], [-12.556, 1.815, 10.539], [-7.841, 4.541, 10.607], [-11.035, 4.542, 10.598], [-3.148, 1.823, 10.607], [-9.42, 0.516, 13.003], [-5.238, 3.246, 13.0], [-1.027, 3.246, 12.99], [-3.134, 4.579, 12.796], [-1.045, 0.522, 12.993], [-5.221, 0.521, 13.006], [-9.422, 3.246, 13.014], [-11.57, 1.858, 12.915], [-7.27, 1.86, 12.948], [-11.459, 4.596, 13.036], [-7.393, 4.594, 13.057], [-3.134, 1.876, 13.066], [-9.417, 1.879, 15.172], [-5.267, 4.604, 15.166], [-0.991, 4.604, 15.15], [-5.179, 1.882, 15.162], [-1.078, 1.882, 15.147], [-9.418, 4.604, 15.175], [-3.128, 0.48, 15.051], [-3.128, 3.275, 15.053], [-11.514, 3.22, 15.053], [-7.318, 0.53, 15.092], [-11.517, 0.531, 15.057], [-7.321, 3.222, 15.092], [-3.114, 1.878, 17.16], [-5.21, 3.241, 17.239], [-11.504, 1.881, 17.131], [-1.018, 3.24, 17.223], [-7.306, 1.878, 17.188], [-9.402, 3.242, 17.254], [-3.112, 4.603, 17.148], [-5.21, 0.52, 17.239], [-11.497, 4.6, 17.138], [-1.017, 0.518, 17.221], [-7.31, 4.605, 17.193], [-9.403, 0.518, 17.253], [-1.015, 1.876, 19.326], [-3.114, 3.236, 19.242], [-9.402, 1.881, 19.374], [-11.499, 3.24, 19.225], [-5.217, 1.882, 19.343], [-7.308, 3.246, 19.273], [-1.017, 4.601, 19.323], [-3.114, 0.517, 19.244], [-9.403, 4.608, 19.364], [-11.499, 0.515, 19.208], [-5.212, 4.606, 19.334], [-7.307, 0.52, 19.287], [-11.503, 1.855, 21.273], [-1.039, 3.23, 21.416], [-7.287, 1.907, 21.348], [-9.395, 3.255, 21.458], [-3.13, 1.874, 21.324], [-5.2, 3.246, 21.454], [-11.535, 4.618, 21.276], [-1.034, 0.51, 21.428], [-7.29, 4.597, 21.358], [-9.393, 0.515, 21.465], [-3.112, 4.594, 21.291], [-5.196, 0.512, 21.441]]}, "structure_relaxed_in_r2scan": {"lattice_angstrom": [[0.0, 5.448, 0.0], [-12.582, 0.0, 0.0], [-0.765, 0.313, 37.912]], "species": ["Ga", "Ga", "Ga", "Ga", "Ga", "Ga", "Ni", "Ni", "Ni", "Ni", "Ni", "Ni", "Ni", "Ni", "Ni", "Ga", "Ga", "Ga", "Ga", "Ga", "Ga", "N", "N", "N", "N", "N", "N", "N", "N", "Ga", "Ga", "Ga", "Ga", "Ga", "Ga", "Ga", "Ga", "N", "N", "N", "N", "N", "N", "N", "N", "Al", "Al", "Al", "Al", "Al", "Al", "Al", "Al", "N", "N", "N", "N", "N", "N", "N", "N", "Ga", "Ga", "Ga", "Ga", "Ga", "Ga", "Ga", "Ga", "N", "N", "N", "N", "N", "N", "N", "N", "Al", "Al", "Al", "Al", "Al", "Al", "Al", "Al", "N", "N", "N", "N", "N", "N", "N", "N", "Ga", "Ga", "Ga", "Ga", "Ga", "Ga", "Ga", "Ga", "N", "N", "N", "N", "N", "N", "N", "N", "Al", "Al", "Al", "Al", "Al", "Al", "Al", "Al", "N", "N", "N", "N", "N", "N", "N", "N", "Ga", "Ga", "Ga", "Ga", "Ga", "Ga", "Ga", "Ga", "N", "N", "N", "N", "N", "N", "N", "N", "Al", "Al", "Al", "Al", "Al", "Al", "Al", "Al", "N", "N", "N", "N", "N", "N", "N", "N", "Ga", "Ga", "Ga", "Ga", "Ga", "Ga", "Ga", "Ga", "Ga", "Ga", "Ga", "Ni", "Ga", "Ga", "Ga", "Ni", "Ni", "Ni", "Ni", "Ni", "Ni", "Ni", "Ni", "Ni", "Ni", "Ni", "Ga", "Ga", "Ga", "Ga", "Ga", "Ga", "Ni", "Ga", "Ni", "Ga", "Ni", "Ga", "Ni", "Ga", "Ni", "Ga", "Ni", "Ga", "Ni", "Ga", "Ni", "Ga", "Ni", "Ga", "Ni", "Ga", "Ni", "Ga", "Ni", "Ga", "Ni", "Ga", "Ni", "Ga", "Ni", "Ga", "Ni", "Ga", "Ni", "Ga", "Ni", "Ga"], "cartesian_positions_angstrom": [[-10.754, 2.936, -14.721], [-6.538, 0.291, -14.615], [-2.35, 0.214, -14.514], [-10.745, 0.271, -14.577], [-2.426, 2.935, -14.505], [-6.541, 2.973, -14.47], [-0.347, 1.565, -14.339], [-0.373, 4.268, -14.311], [-8.554, 4.328, -14.283], [-4.448, 4.302, -14.316], [-8.624, 1.6, -14.285], [-4.432, 1.558, -14.244], [-10.742, 4.206, -12.774], [-10.817, 1.877, -12.536], [-6.418, 4.88, -12.442], [-0.663, 2.883, -12.409], [-4.82, 2.93, -12.401], [-3.998, 0.163, -12.393], [0.002, 0.193, -12.398], [-8.342, 2.947, -12.352], [-8.921, 0.228, -12.317], [-1.493, 2.756, -10.606], [-3.218, 0.022, -10.59], [-10.988, 2.679, -10.548], [-6.307, 5.406, -10.51], [-4.712, 2.737, -10.483], [-7.897, 2.728, -10.463], [-0.038, 0.027, -10.45], [-9.38, 0.007, -10.401], [-3.096, 1.838, -9.942], [-11.0, 4.513, -9.919], [-6.31, 1.774, -9.91], [-1.626, 4.557, -9.919], [-4.755, 4.553, -9.807], [-12.546, 1.839, -9.807], [-9.456, 1.822, -9.782], [-7.83, 4.527, -9.771], [-3.128, 1.823, -7.951], [-1.593, 4.544, -7.936], [-6.29, 1.81, -7.914], [-11.013, 4.534, -7.918], [-4.715, 4.545, -7.867], [0.0, 1.827, -7.866], [-9.439, 1.817, -7.836], [-7.856, 4.53, -7.827], [-0.005, 5.442, -7.343], [-4.713, 2.716, -7.341], [-3.14, 0.013, -7.33], [-1.579, 2.736, -7.328], [-9.446, 5.438, -7.306], [-7.853, 2.712, -7.291], [-6.289, 0.006, -7.295], [-11.008, 2.735, -7.296], [-9.442, -0.005, -5.413], [-11.012, 2.727, -5.408], [-6.286, 5.45, -5.409], [-7.857, 2.717, -5.404], [-3.142, 5.456, -5.434], [-4.713, 2.72, -5.44], [-0.005, -0.002, -5.44], [-1.578, 2.73, -5.433], [-11.016, 4.542, -4.754], [-12.587, 1.814, -4.764], [-7.864, 4.539, -4.756], [-9.437, 1.813, -4.755], [-4.712, 4.538, -4.764], [-6.282, 1.817, -4.751], [-1.573, 4.544, -4.761], [-3.144, 1.819, -4.759], [-11.009, 4.54, -2.798], [-12.582, 1.816, -2.798], [-7.864, 4.54, -2.798], [-9.436, 1.816, -2.798], [-4.718, 4.54, -2.798], [-6.291, 1.816, -2.798], [-1.573, 4.54, -2.798], [-3.145, 1.816, -2.798], [-9.436, 0.0, -2.226], [-11.009, 2.724, -2.226], [-6.291, 5.448, -2.226], [-7.864, 2.724, -2.226], [-3.145, 5.448, -2.226], [-4.718, 2.724, -2.226], [0.0, 0.0, -2.226], [-1.573, 2.724, -2.226], [-9.436, 0.0, -0.334], [-11.009, 2.724, -0.334], [-6.291, 5.448, -0.334], [-7.864, 2.724, -0.334], [-3.145, 5.448, -0.334], [-4.718, 2.724, -0.334], [0.0, 0.0, -0.334], [-1.573, 2.724, -0.334], [-11.009, 4.54, 0.334], [-12.582, 1.816, 0.334], [-7.864, 4.54, 0.334], [-9.436, 1.816, 0.334], [-4.718, 4.54, 0.334], [-6.291, 1.816, 0.334], [-1.573, 4.54, 0.334], [-3.145, 1.816, 0.334], [-11.009, 4.54, 2.3], [-12.582, 1.816, 2.3], [-7.864, 4.54, 2.3], [-9.436, 1.816, 2.3], [-4.718, 4.54, 2.3], [-6.291, 1.816, 2.3], [-1.573, 4.54, 2.3], [-3.145, 1.816, 2.3], [-9.436, 0.0, 2.872], [-11.009, 2.724, 2.872], [-6.291, 5.448, 2.872], [-7.864, 2.724, 2.872], [-3.145, 5.448, 2.872], [-4.718, 2.724, 2.872], [0.0, 0.0, 2.872], [-1.573, 2.724, 2.872], [-9.435, -0.009, 4.761], [-11.008, 2.715, 4.764], [-6.292, 5.44, 4.762], [-7.864, 2.716, 4.765], [-3.147, 5.439, 4.764], [-4.721, 2.715, 4.76], [0.0, -0.009, 4.76], [-1.572, 2.715, 4.758], [-11.008, 4.533, 5.432], [-12.583, 1.805, 5.431], [-7.864, 4.532, 5.436], [-9.435, 1.804, 5.436], [-4.722, 4.528, 5.433], [-6.291, 1.805, 5.436], [-1.571, 4.528, 5.429], [-3.147, 1.811, 5.428], [-11.009, 4.526, 7.388], [-7.864, 4.524, 7.393], [-3.148, 1.805, 7.38], [-0.004, 1.795, 7.386], [-6.291, 1.794, 7.394], [-4.722, 4.516, 7.388], [-1.572, 4.517, 7.383], [-9.436, 1.793, 7.395], [-11.013, 2.708, 7.957], [-7.861, 2.708, 7.969], [-3.147, -0.012, 7.941], [-9.436, 5.42, 7.99], [-12.585, -0.022, 7.975], [-6.29, -0.022, 7.985], [-1.575, 2.7, 7.978], [-4.72, 2.699, 7.985], [-3.147, 0.007, 9.812], [-7.871, 2.711, 9.855], [-11.008, 2.714, 9.838], [-12.602, -0.033, 9.865], [-6.274, -0.032, 9.879], [-9.436, 5.406, 9.89], [-4.727, 2.687, 9.88], [-1.568, 2.689, 9.872], [-9.446, 1.795, 10.498], [-1.618, 4.518, 10.532], [-4.672, 4.517, 10.536], [-6.319, 1.79, 10.591], [-12.558, 1.789, 10.566], [-7.84, 4.513, 10.633], [-11.036, 4.513, 10.62], [-3.145, 1.792, 10.628], [-9.406, 0.595, 13.013], [-5.214, 3.31, 13.023], [-1.025, 3.306, 13.009], [-3.119, 4.63, 12.714], [-1.04, 0.564, 13.002], [-5.199, 0.559, 13.02], [-9.409, 3.274, 13.008], [-11.582, 1.907, 12.852], [-7.218, 1.905, 12.918], [-11.44, 4.628, 13.03], [-7.396, 4.63, 13.056], [-3.118, 1.907, 13.075], [-9.399, 1.929, 15.189], [-5.303, 4.652, 15.178], [-0.947, 4.654, 15.157], [-5.138, 1.927, 15.168], [-1.104, 1.926, 15.16], [-9.417, 4.651, 15.161], [-3.122, 0.492, 15.033], [-3.123, 3.341, 15.026], [-11.506, 3.243, 15.013], [-7.317, 0.586, 15.062], [-11.507, 0.589, 15.005], [-7.315, 3.246, 15.063], [-3.126, 1.912, 17.116], [-5.22, 3.283, 17.232], [-11.538, 1.912, 17.075], [-1.025, 3.281, 17.22], [-7.303, 1.911, 17.168], [-9.415, 3.268, 17.246], [-3.115, 4.633, 17.16], [-5.219, 0.548, 17.235], [-11.485, 4.634, 17.062], [-1.027, 0.547, 17.221], [-7.343, 4.638, 17.124], [-9.413, 0.562, 17.241], [-1.018, 1.906, 19.324], [-3.114, 3.262, 19.224], [-9.388, 1.91, 19.387], [-11.501, 3.267, 19.163], [-5.225, 1.914, 19.324], [-7.308, 3.283, 19.215], [-1.024, 4.634, 19.338], [-3.116, 0.548, 19.223], [-9.404, 4.638, 19.341], [-11.498, 0.545, 19.145], [-5.194, 4.632, 19.353], [-7.304, 0.54, 19.234], [-11.492, 1.876, 21.197], [-1.028, 3.258, 21.409], [-7.308, 1.937, 21.27], [-9.408, 3.285, 21.447], [-3.11, 1.896, 21.277], [-5.205, 3.259, 21.442], [-11.527, 4.645, 21.193], [-1.023, 0.536, 21.423], [-7.287, 4.612, 21.287], [-9.399, 0.539, 21.45], [-3.11, 4.619, 21.292], [-5.205, 0.55, 21.429]]}}], "notes_on_the_results": {"notes": ["the search could add or remove atoms at the chemical potentials given, as if from a reservoir, and the interface energy includes what that gained; had the two crystals been their only source, with pure elements left over or the alloy's proportions shifted, the same cells would give 1.52 J/m², or less if those elements reacted in turn"]}, "run_times": ["structure search with the learned potential PET-MAD, 6 runs (109 to 225 atoms): 746 to 1,229 s each on 16 vCPUs (AMD EPYC).", "r²SCAN relaxation in our DFT code, 2 runs (198 to 225 atoms): 438 to 1,530 s each on 16 vCPUs (AMD EPYC, Intel Xeon).", "r²SCAN single point in our DFT code (198 atoms): 1,867 s on 16 vCPUs (AMD EPYC).", "r²SCAN single point in our DFT code (225 atoms): 324 s on 16 vCPUs (AMD EPYC)."]}